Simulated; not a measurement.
{"formula": "FePd12Cu6", "space_group": "R-3", "property": "plasma frequency and Fermi velocity", "method": {"name": "r²SCAN", "program": "The DFT code and BoltzTraP2 26.3.1", "known_error": "In our tests on 28 metals, its plasma frequencies missed the measured ones by 13% in the median and were mostly too high, most of all in the magnets Fe and FeSn, at 1.7 and 2.6 times the measured."}, "notes": ["BoltzTraP2 interpolated the bands from 9250 irreducible k-points. The sums over the Fermi surface are at 300 K, without spin–orbit coupling. The plasma frequency is Drude's, unscreened. All electrons are taken to have one mean free path λ, which isn't calculated. Correlations that make electrons heavier are left out.", "These are the figures of the magnetic order that is given, and can change much with that order.", "The remaining notes are on the crystal's structure and ground state.", "r²SCAN puts the magnetic metals Cr, Fe and Co too low in energy beside many of their compounds, so one that has been made can seem unstable, most of all where that element is among its competing phases.", "r²SCAN can give a metal moments that are too large, or that the real one lacks, and can choose the wrong order."], "structure": {"cell": {"a": 11.725, "c": 6.622}, "sites": [["Fe", "3a", 0, 0, 0], ["Pd", "18f", 0.0148, 0.141, 0.6669], ["Pd", "18f", 0.0683, 0.561, 0.6706], ["Cu", "18f", 0.0348, 0.2811, 0.3307]], "relaxed_in": "r²SCAN", "starting_structure": "a calculated one from the Alexandria database"}, "values": {"plasma_frequency_eV": 3.57, "rms_fermi_velocity_1e5_m_per_s": 3.39, "resistivity_times_mean_free_path_1e-16_ohm_m2": 17.9, "lowest_plasma_frequency_eV": 3.09, "highest_plasma_frequency_eV": 4.38, "resistivity_times_mean_free_path_along_best_axis_1e-16_ohm_m2": 12.6, "resistivity_times_mean_free_path_along_worst_axis_1e-16_ohm_m2": 22.7, "spin_polarisation_of_current_percent": 53}, "ground_state": {"method": "r²SCAN", "program": "dft", "energy_above_hull_meV_per_atom": 31, "magnetic_order": "ferromagnetic"}, "notes_on_the_results": {"notes": ["The plasma frequency is 3.09 eV in the ab plane and 4.38 along c, with a root mean square of 3.57.", "The resistivity times λ is 22.7 × 10⁻¹⁶ Ω m² in the ab plane and 12.6 along c, with a harmonic mean of 17.9.", "The mean plasma frequency is 3.12 eV for the majority spin and 1.73 eV for the minority spin, which add in squares. In these sums the two spins have 0.16 and 0.42 states per eV and atom, with root-mean-square velocities of 5.60 and 1.94 × 10⁵ m/s. With one relaxation time, the current's spin polarisation is 53%, in favour of the majority spin."]}, "run_times": {"this_property": ["r²SCAN single point with band energies, 77 runs (19 atoms, 8×8×8 k-mesh, spin-polarised): from 47 s (bands at 160 k-points) to 3.7 min (bands at 188 k-points) on 16 vCPUs, summing to 2.6 h.", "BoltzTraP2, band interpolation and Boltzmann transport, 4 runs (19 atoms): from 8 s (23 bands, 60 irreducible k-points) to 28 s (24 bands, 1,128 irreducible k-points) on 4 vCPUs (AMD EPYC), summing to 78 s.", "BoltzTraP2, band interpolation and Boltzmann transport, 2 runs (19 atoms, 25 bands): 48 s (3,299 irreducible k-points) and 5.7 min (9,250 irreducible k-points) on 32 vCPUs.", "Together these used 46 vCPU-hours."]}}